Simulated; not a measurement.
{"formula": "LaAu2Al4Si", "space_group": "P4/nmm", "property": "Bader charges", "method": {"name": "r²SCAN, with Bader's analysis of the density", "program": "our DFT code", "known_error": "In our tests on over 100 crystals, our DFT code's and VASP's mean charges of an element differed by 0.01 e in the median, and by about 0.3 e at most, in perchlorates, where our DFT code's match a calculation with all the electrons."}, "notes": ["Sites are numbered by element in the order of the structure's list, and are given only where an element's atoms differ by 0.05 e or more.", "A Bader charge is not an oxidation state: in a salt it's usually smaller, and in an alloy it also counts how the atoms share the space.", "Our own script averages the atoms' charges, and gives any maximum of the density on a bond between two like atoms of a non-metal or metalloid to those atoms.", "Electrons between the atoms, as in an electride, count as an atom's unless the density has a maximum there.", "The values leave out spin–orbit coupling."], "structure": {"origin_choice": 2, "cell": {"a": 6.103, "c": 8.241}, "sites": [["La", "2a", 0.75, 0.25, 0], ["Au", "2b", 0.75, 0.25, 0.5], ["Au", "2c", 0.25, 0.25, 0.1523], ["Al", "8j", -0.0006, -0.0006, 0.6763], ["Si", "2c", 0.25, 0.25, 0.8516]], "relaxed_in": "r²SCAN", "starting_structure": "a calculated one from the Open Quantum Materials Database"}, "values": {"mean_charges_e": {"La": 1.52, "Au": -3.29, "Al": 1.75, "Si": -1.93}, "charges_of_unlike_sites_e": {"Au1": -3.8, "Au2": -2.78}, "mean_basin_volumes_Å3": {"La": 21.9, "Au": 35.2, "Al": 8.3, "Si": 27.8}}, "ground_state": {"method": "r²SCAN", "program": "our DFT code", "energy_above_hull_meV_per_atom": 0, "magnetic_order": "none"}, "run_times": {"this_property": ["Our DFT code, r²SCAN single point with Bader charges (16 atoms, 294 k-points): 55 s on 4 vCPUs (AMD EPYC)."]}}